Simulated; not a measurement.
{"series": "Responses to fields and strains: Fluorite oxides with 12 Sn on cation sites, in a cell of 32 formula units, stress-free", "what_changes": "the host", "about": "These values are gathered from the members' own records, and the series may have further members that aren't given here. A pair of members is compared in the methods that have both. The methods disagree on it if two put it in opposite orders, each by more than any stated margin, and it's otherwise too close to tell if one is within that margin. Signs are counted likewise. A percentage is null where the mean size is within the margin. Agreement between methods doesn't show that they're right.", "quantities": [{"quantity": "the tetragonal phase's mean static permittivity", "methods_and_checks": ["DFT, for one domain at 0 K, from structures that the learned potential PET-MAD proposed. Each functional has its own relaxations. Against measurements, the static permittivity of stress-free cells in r²SCAN+rVV10 had errors of −31 to +145% (8 values) in HfO2 and its alloys and −11 to +27% (6 values) in ZrO2 and its alloys."], "members": [{"member": "Hf0.5Zr0.5O2", "note": "In r²SCAN+rVV10 and r²SCAN the tetragonal cell has distorted with the cell's own period, and only 60 to 70% of the Hf and Zr that could have eight bonds keep them. That can halve its permittivity. The other methods are in a less distorted form. In r²SCAN+rVV10 the tetragonal cell would deform if it were wholly free, so its permittivity is only that of a held cell. The other methods weren't tested for that. The tetragonal phase's ions don't respond linearly to fields of ±1 MV/cm in r²SCAN+rVV10, so its linear values may hold only for much smaller ones.", "PBEsol": 55.1, "LDA": 41.6}, {"member": "HfO2", "note": "In every method the tetragonal cell has distorted with the cell's own period, and only 55 to 65% of the Hf and Zr that could have eight bonds keep them. That can halve its permittivity. The tetragonal phase's ions don't respond linearly to fields of ±1 MV/cm in r²SCAN+rVV10, so its linear values may hold only for much smaller ones.", "r²SCAN+rVV10": 33.9, "r²SCAN": 31.3, "PBEsol": 35.5, "LDA": 39.3, "HSE06": 30.6}, {"member": "ZrO2", "note": "In HSE06 the tetragonal cell has distorted with the cell's own period, and only 40% of the Hf and Zr that could have eight bonds keep them. That can halve its permittivity. The other methods are in a less distorted form.", "r²SCAN+rVV10": 50.9, "r²SCAN": 62.7, "PBEsol": 53.2, "LDA": 36.8, "HSE06": 41.0}]}, {"quantity": "the monoclinic phase's mean static permittivity", "methods_and_checks": ["DFT, for one domain at 0 K, from structures that the learned potential PET-MAD proposed. Each functional has its own relaxations. Against measurements, the static permittivity of stress-free cells in r²SCAN+rVV10 had errors of −31 to +145% (8 values) in HfO2 and its alloys and −11 to +27% (6 values) in ZrO2 and its alloys."], "members": [{"member": "Hf0.5Zr0.5O2", "note": "In every method the monoclinic cell lies 26 to 31% of the way from the pure phase to another monoclinic variant or the tetragonal phase, so its permittivity can be far from an undistorted one's.", "LDA": 19.8}, {"member": "HfO2", "note": "In every method the monoclinic cell lies 25 to 31% of the way from the pure phase to another monoclinic variant or the tetragonal phase, so its permittivity can be far from an undistorted one's.", "PBEsol": 20.2, "LDA": 19.2}, {"member": "ZrO2", "note": "In every method the monoclinic cell lies 30 to 31% of the way from the pure phase to another monoclinic variant or the tetragonal phase, so its permittivity can be far from an undistorted one's.", "r²SCAN": 21.4, "PBEsol": 21.1, "LDA": 20.2}]}]}